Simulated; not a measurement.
{"formula": "WMoTeSe2S", "space_group": "P3m1", "property": "optical response and colour of a metal", "method": {"name": "r²SCAN+rVV10", "program": "dft", "known_error": "In our tests on 21 metals, its reflectance near 633 nm missed the measured one by 4 percentage points in the median, but by 19 to 28 in copper, TiN and AuAl₂, and in an earlier test by 38 in VN."}, "notes": ["The spectrum is that of independent particles, without local fields or spin–orbit coupling. The free electrons' damping isn't calculated, but taken as 0.1 eV. The transitions between bands are smeared by 0.1 eV, and their lifetimes, which would smooth peaks and dips, are left out.", "A reflectance is a flat surface's at normal incidence, and the colour is that of its mirror reflection in daylight. They and ε are means over polarisations. The film is free-standing and has that mean ε, and the sunlight is AM1.5G. The sphere is far smaller than the wavelength, and a value for a range is a mean over photon energy.", "Local fields would change ε most for light polarised perpendicular to its layers."], "caution": "Some of these results are doubtful; see the notes after them.", "values": {"unscreened_plasma_energy_of_free_electrons_eV": null, "polarisation_of_plasmon_and_onset": "none, as they are those of the mean ε", "lowest_plasmon_eV": null, "interband_onset_eV": 1.11, "reflectance_percent": {"450 nm": 45, "550 nm": 43, "633 nm": 41, "650 nm": 41}, "permittivity_at_633_nm": {"ε1": 20, "ε2": 7.8}, "interband_ε2": {"0.5 eV": 0.02, "0.75 eV": 0.08, "1 eV": 0.29, "1.25 eV": 1.6, "1.5 eV": 4.0, "2 eV": 8.5, "3 eV": 15, "5 eV": 14}, "colour_CIELAB": {"L*": 71, "a*": -1, "b*": -2, "C*": 2}, "sunlight_absorbed_by_an_opaque_piece_percent": 60, "daylight_through_a_10_nm_film_percent": 29, "width_of_hyperbolic_range_eV": 0.0, "absorption_of_a_small_sphere_in_water_um2_per_um3": {"400 to 700 nm": 5.9, "700 to 1350 nm": 0.71}, "mean_interband_ε2_from_800_to_2500_nm": 1.2}, "structure": {"cell": {"a": 3.324, "c": 26.468}, "sites": [["W", "1a", 0, 0, 0], ["W", "1b", "1/3", "2/3", 0.2622], ["Mo", "1a", 0, 0, 0.5145], ["Mo", "1b", "1/3", "2/3", 0.7528], ["Te", "1a", 0, 0, 0.1908], ["Te", "1a", 0, 0, 0.3337], ["Se", "1a", 0, 0, 0.6905], ["Se", "1a", 0, 0, 0.8152], ["Se", "1b", "1/3", "2/3", 0.0626], ["Se", "1b", "1/3", "2/3", 0.9374], ["S", "1b", "1/3", "2/3", 0.4575], ["S", "1b", "1/3", "2/3", 0.5716]], "relaxed_in": "r²SCAN+rVV10", "starting_structure": "a calculated one from the Alexandria database"}, "ground_state": {"method": "r²SCAN+rVV10", "program": "dft", "energy_above_hull_meV_per_atom": 80, "magnetic_order": "none"}, "notes_on_the_results": {"notes": ["In this method it is a semimetal, whose few free carriers depend on how the Fermi level is smeared. Their plasma energy comes out about 0.5 eV (0.6 across c and 0.0 along c), which is too rough to count as a value, and the plasmon gets none either.", "Up to 8 eV, the mean ε₂ of the transitions between bands has local peaks of 16 at 2.7 eV and 15 at 4.2 eV. It first reaches 1 at 1.11 eV.", "At 633 nm, by axis, ε is 23 + 11i across c and 13 + 1.9i along c. Depending on the polarisation, it reflects 46% across c and 32% along c, a contrast of 14 points.", "Between 0.5 and 5 eV, a small sphere of it in water absorbs with its most prominent peak at 3.56 eV, where its cross-section for each volume is 16 μm² per μm³ and ε is 5.4 + 12i for the polarisation that absorbs most. By 5 eV that cross-section has risen further, to 35. The sphere's plasmon needs ε₁ near −3.5 and a small ε₂.", "From 4.58 eV to 5.89 eV, ε₁ is negative for one polarisation and positive for another, and that is the widest of several such stretches. But to count as hyperbolic it has to be larger in size than ε₂ in both, and no such range is 0.05 eV wide. Within that stretch it comes nearest at 5.72 eV, where ε is −2.5 + 10i across c and 2.1 + 13i along c.", "The remaining notes are on the crystal's structure and ground state.", "Another structure of this formula, one from the Materials Project in space group P3m1 too but with its atoms arranged differently, lies 34 meV per atom below the crystal.", "The ground state's bands, in r²SCAN+rVV10, touch or overlap only slightly, and that functional can close a real gap."]}, "run_times": {"this_property": ["r²SCAN+rVV10 single point with independent-particle optics (12 atoms, 338 k-points, 175 bands, k·p interpolation between the k-points): 36 s on 16 vCPUs (AMD EPYC)."]}}